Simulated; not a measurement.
{"film": "amorphous In–Ga oxide (In:Ga = 1:1)", "defect": "an oxygen vacancy", "method": "Plane-wave PAW DFT in VASP 6.6.1, with the potentials In_d, Ga_d_GW, Zn, O and H, at 450 eV, in a periodic amorphous cell of about 72 metal atoms, made self-consistent at the one k-point (¼, ¼, ¼). Each run begins with a rough one in PBEsol, which in a charged cell gives a BRMIX warning, as it starts from neutral atoms. Every run is a single point at a structure that r²SCAN relaxed in our DFT code, in a cell that a learned potential had quenched. A defect's structure is a minimum from a search about one site. It needn't be the lowest there, nor its charge the stable one. The cell has one defect for about 100 O, and a uniform background cancels any charge. Its O are matched to the perfect film's by the least movement, which also names any vacant site, and a distance from the defect is from the nearest of that site and its H. r²SCAN and LAK are meta-GGAs, and HSE06 is a screened hybrid. A quadrupole coupling, as NMR sees it, is C_Q = eQV_zz/h, where V_zz is the largest principal value in size of the electric field gradient at the nucleus, with the atoms at rest and no spin. η is that tensor's asymmetry, from 0 to 1, and near 1 the sign of C_Q means little. Q is 2.85783 for ²H, −25.58 for ¹⁷O, 772 for ¹¹⁵In, 107 for ⁷¹Ga and 122 for ⁶⁷Zn, in mb (Pyykkö, Mol. Phys. 116, 1328, 2018), the last good to 8%. The cores are frozen, so their polarisation is left out. The atoms described are any H, any hydroxyl's O, the nearest metal to any H on metal and, where electrons are trapped, the nearby metal or pair of metals whose spheres gain most s electrons in r²SCAN. Beside an H, those must also match the metals that hold the electrons in our DFT code. If that leaves no O or no metal, the most changed one is added, which is that within 4 Å whose 1s level the defect moves most, up or down. In, Ga and Zn count as bonded to O within 2.65, 2.35 and 2.5 Å, and to H within 2.45, 2.2 and 2.25, and H to O within 1.3.", "film's_making": "The film is modelled by 8 cubic, periodic and stoichiometric cells of 180 atoms, with no surface and no hydrogen of their own. A learned potential cooled each from a melt, at 10 K/ps from 1,900 to 700 K, at no pressure. r²SCAN relaxed the cells to zero pressure, though a cube keeps a shear stress of about 1 GPa, and aged them: it put a vacancy (neutral, and +2) or a proton at each O, or a hydride beside each metal atom, relaxed, undid that and relaxed again, and kept any form that was over 0.04 eV lower with no O–O or metal–metal bond. A wider search can still find lower ones. A sputtered or ALD film isn't made so, and its structure may differ.", "known_errors": "Against PySCF's r²SCAN with all electrons in 11 small molecules, the gradients at In, Ga and Zn were on average 10 to 12% too small with the usual potentials, and 2 to 4% with semicore ones, which free the next s and p shells. With either they were about 4% too small at O, and 3% too large at H. In four cells of amorphous InGaZnO₄, semicore potentials raised In's by 10%, Ga's by 9% and Zn's by 4%. No value here is corrected for that. In five defects' cells with the usual potentials, a cutoff of 600 eV or four k-points moved an element's in r²SCAN by under 1% on average. No larger cell was tried, and no second code has repeated a film.", "lab_check": "Against seven measured couplings of Zn, Ga and O in crystalline oxides and hydroxides, r²SCAN's median miss was 20%, which misses our bar of 15%, LAK's 20% and HSE06's 18%. r²SCAN's were 20 to 26% too small at three Ga, 43% at the one Zn, and up to 17% too large at three O. With semicore potentials, which we tried afterwards, its median miss was 18%. We found none at In or H, or in a film.", "series": "Quadrupole couplings: oxygen vacancies in amorphous In–Ga oxide (In:Ga = 1:1)", "cell": {"name": "cell 2, site 102", "atoms_with_no_defect": "In36 Ga36 O108", "side_Å": 13.21, "film's_density_g/cm³": 6.02}, "charge": "0", "metals_about_the_vacant_site_in_the_perfect_film": "In3Ga", "atoms_within_4_Å_of_the_defect_or_described_below,_by_their_numbers_in_this_cell,_xyz_in_Å": "the vacant site: 0.00 0.00 0.00; Ga 38: -1.27 0.30 -1.15; In 25: 0.63 1.89 0.09; O 121: -0.18 1.40 2.00; O 110: -1.32 -1.52 -1.42; In 28: 0.20 -2.51 -0.35; O 82: -2.65 0.24 0.46; In 33: -1.61 -0.15 2.22; O 157: -0.77 -2.12 1.62; O 171: 1.65 -0.50 -2.23; O 122: 2.09 -2.04 0.30; O 151: 2.73 1.31 0.76; In 22: 2.62 -0.50 1.68; O 97: -0.63 1.08 -2.92; O 127: -1.19 3.04 -0.98; O 92: 1.61 2.55 -1.65; Ga 53: 1.29 1.29 -3.00; O 167: -2.84 1.19 -1.83; In 15: -3.12 2.40 -0.08", "about_this_form": ["In r²SCAN this form's highest filled level lies over the conduction edge or within 0.3 eV of it, so in a larger cell the band may take its electrons.", "The perfect film here is a lower form of the cell, to which the search for this defect led."], "nuclei": [{"nucleus": "¹⁷O of atom 110", "is": "the most changed O within 4 Å", "neighbours_(and_how_many_O_each_metal_has)": "Ga at 1.84 Å (4 O), In at 2.08 Å (6 O), In at 2.10 Å (5 O)", "from_the_defect_Å": 2.47, "in_the_perfect_film": "Ga at 1.82 Å (5 O), In at 2.04 Å (6 O), In at 2.13 Å (6 O)", "moved_from_there_Å": 0.25, "in_the_perfect_film_in_r²SCAN": {"C_Q_MHz": 4.09, "η": 0.17}, "C_Q_MHz": {"r²SCAN": 5.32, "LAK": 4.98, "HSE06": 5.52}, "η": {"r²SCAN": 0.24, "LAK": 0.22, "HSE06": 0.21}}, {"nucleus": "⁷¹Ga of atom 38", "is": "a metal with a share of the trapped electrons", "neighbours": "O at 1.84, 1.94, 2.04 and 2.12 Å; nearest metal In at 2.76 Å", "from_the_defect_Å": 1.73, "in_the_perfect_film": "O at 1.82, 1.88, 1.90, 2.00 and 2.08 Å; nearest metal Ga at 2.99 Å", "moved_from_there_Å": 0.23, "s_electrons_gained_in_r²SCAN": 0.1, "in_the_perfect_film_in_r²SCAN": {"C_Q_MHz": -16.5, "η": 0.6}, "C_Q_MHz": {"r²SCAN": 12.7, "LAK": 14.0, "HSE06": 13.8}, "η": {"r²SCAN": 0.3, "LAK": 0.45, "HSE06": 0.4}}, {"nucleus": "¹¹⁵In of atom 25", "is": "a metal with a share of the trapped electrons", "neighbours": "O at 2.10, 2.13, 2.28, 2.28 and 2.40 Å; nearest metal Ga at 2.76 Å", "from_the_defect_Å": 1.99, "in_the_perfect_film": "O at 2.09, 2.09, 2.14, 2.21, 2.23 and 2.36 Å; nearest metal Ga at 3.18 Å", "moved_from_there_Å": 0.21, "s_electrons_gained_in_r²SCAN": 0.09, "in_the_perfect_film_in_r²SCAN": {"C_Q_MHz": -269, "η": 0.64}, "C_Q_MHz": {"r²SCAN": -268, "LAK": 260, "HSE06": -280}, "η": {"r²SCAN": 0.89, "LAK": 0.99, "HSE06": 0.95}}], "other_atoms_within_4_Å": {"columns": "the atom (and its neighbours), its distance from the defect in Å, C_Q in MHz in the perfect film in r²SCAN, the same here in r²SCAN, LAK and HSE06, and η here in r²SCAN", "rows": ["O 121 (In3) 2.45 4.09 4.80 4.38 5.10 0.55", "In 28 (5 O, was 6 O) 2.54 -185 -137 -137 -145 0.29", "O 82 (In3Ga) 2.70 2.14 1.84 1.80 2.09 0.96", "In 33 (6 O) 2.75 -161 -191 -192 -201 0.30", "O 157 (In3Ga) 2.78 -1.82 -1.37 -1.32 -1.44 0.84", "O 171 (InGa2) 2.82 4.41 3.91 3.76 4.08 0.44", "O 122 (In2Ga) 2.93 5.03 5.32 4.91 5.59 0.26", "O 151 (In2Ga) 3.12 5.67 5.71 5.27 6.02 0.66", "In 22 (4 O) 3.15 253 274 272 290 0.65", "O 97 (InGa3) 3.17 2.20 -2.67 -2.52 -2.75 0.83", "O 127 (In3Ga) 3.41 1.70 2.04 2.05 2.18 0.89", "O 92 (InGa2) 3.43 5.09 4.95 4.58 5.08 0.86", "Ga 53 (5 O) 3.51 17.6 18.0 18.3 18.7 0.79", "O 167 (In2Ga2) 3.58 2.17 1.93 1.87 2.01 0.76", "In 15 (7 O, was 6 O) 3.94 -225 -208 -206 -217 0.62"]}, "run_times": ["r²SCAN ground state, with core levels and field gradients, in VASP, 2 runs (179 to 180 atoms): 602 to 715 s each on 16 vCPUs (AMD EPYC, Intel Xeon).", "LAK ground state, with core levels and field gradients, in VASP (179 atoms): 894 s on 16 vCPUs (AMD EPYC).", "HSE06 ground state, with core levels and field gradients, in VASP (179 atoms): 5,038 s on 16 vCPUs (Intel Xeon)."]}